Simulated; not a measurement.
{"formula": "Ni4Au2Si7", "space_group": "C2/m", "property": "electric field gradients and quadrupole couplings", "method": {"name": "r²SCAN", "program": "our DFT code", "known_error": "These runs use's own PAW data, which differ from the ground state's."}, "notes": ["The gradients are for atoms at rest. Vzz is the tensor's principal value of largest size. A coupling is the size of eQVzz/h, for the isotope's tabulated quadrupole moment Q (Stone, IAEA, INDC(NDS)-0833, 2021). A site's number counts its element's sites in the structure's order.", "Spin–orbit coupling is left out, which can move the gradients at and beside Au. In our tests it moved some heavy elements' by next to nothing, and Bi's in Bi₂Se₃ by over half."], "caution": "Some of these results are doubtful; see the notes after them.", "values": {"sites": {"Ni1": {"Vzz_1e21_V_per_m2": 1.54, "asymmetry": 0.31, "isotope": "61Ni", "quadrupole_coupling_size_MHz": 6.02, "highest_NQR_line_MHz": 3.06}, "Ni2": {"Vzz_1e21_V_per_m2": 0.6, "asymmetry": 0.32, "isotope": "61Ni", "quadrupole_coupling_size_MHz": 2.35, "highest_NQR_line_MHz": 1.2}, "Au": {"Vzz_1e21_V_per_m2": 20.9, "asymmetry": 0.81, "Vzz_axis": "along b", "isotope": "197Au", "quadrupole_coupling_size_MHz": 277, "highest_NQR_line_MHz": 153}, "Si1": {"Vzz_1e21_V_per_m2": 8.51, "asymmetry": 0.74}, "Si2": {"Vzz_1e21_V_per_m2": 0.44, "asymmetry": 0.72}, "Si3": {"Vzz_1e21_V_per_m2": -0.68, "asymmetry": 0.9}, "Si4": {"Vzz_1e21_V_per_m2": 3.02, "asymmetry": 0.02}}}, "structure": {"cell": {"a": 12.775, "b": 3.758, "c": 7.937, "beta": 109.98}, "sites": [["Ni", "4i", 0.1552, 0, 0.588], ["Ni", "4i", 0.4943, 0, 0.8318], ["Au", "4i", 0.3065, 0, 0.9067], ["Si", "2a", 0, 0, 0], ["Si", "4i", 0.0051, 0, 0.3352], ["Si", "4i", 0.3345, 0, 0.5755], ["Si", "4i", 0.3468, 0, 0.2421]], "relaxed_in": "r²SCAN", "starting_structure": "a calculated one from the Materials Project"}, "ground_state": {"method": "r²SCAN", "program": "our DFT code", "energy_above_hull_meV_per_atom": 0, "magnetic_order": "none"}, "notes_on_the_results": {"notes": ["By Löwdin's projections in our DFT code, Au's d orbitals hold 9.59 electrons, and dxy + dx²−y² − (dxz + dyz)/2 − dz² is −0.06, with z along the axis of Vzz. These counts move charge from anions to cations, so they compare only between sites with like neighbours, and to about 0.03 electron. A positive imbalance makes Vzz more positive, but uneven p orbitals, which aren't counted, often outweigh it.", "The gradient at Au is less sure than the known error says. Those of linear gold(I) were 11 to 38% too small, and those of square-planar gold(III) up to 1.9 mm/s off, most of all where the measured one is near zero.", "The gradient at Ni1 and Ni2 is less sure than the known error says. In our repeats of gradients over 0.3 × 10²¹ V/m² that passed our other checks, our DFT code's and VASP's sizes differed by over a quarter at 17 of 48 sites of Ni, against 4% of the sites of most other elements.", "At Ni1, Ni2, Si1, Si2, Si3 and Si4, a coarser mesh of k-points may change the gradient by up to a quarter, or by 0.04 × 10²¹ V/m² where it is small.", "Where the asymmetry is near 1, Vzz's sign and axis say little."]}, "run_times": {"this_property": ["Our DFT code, r²SCAN single point with electric field gradients (13 atoms, 1,176 k-points): 95 s on 4 vCPUs (Intel Xeon).", "Our DFT code, r²SCAN single point with electric field gradients on a coarser k-mesh as a check (13 atoms, 525 k-points): 3.0 min on 4 vCPUs (Intel Xeon).", "Our DFT code, r²SCAN single point (13 atoms, 525 k-points): 10 s on 16 vCPUs (AMD EPYC).", "Together these used 21 vCPU-minutes."]}}